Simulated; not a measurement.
{"formula": "V12RhSi3", "space_group": "Pmmm", "property": "Bader charges", "method": {"name": "r²SCAN, with Bader's analysis of the density", "program": "our DFT code", "known_error": "In our tests on over 100 crystals, our DFT code's and VASP's mean charges of an element differed by 0.01 e in the median, and by about 0.3 e at most, in perchlorates, where our DFT code's match a calculation with all the electrons."}, "notes": ["Sites are numbered by element in the order of the structure's list, and are given only where an element's atoms differ by 0.05 e or more.", "A Bader charge is not an oxidation state: in a salt it's usually smaller, and in an alloy it also counts how the atoms share the space.", "Our own script averages the atoms' charges, and gives any maximum of the density on a bond between two like atoms of a non-metal or metalloid to those atoms.", "Electrons between the atoms, as in an electride, count as an atom's unless the density has a maximum there."], "values": {"mean_charges_e": {"V": 0.53, "Rh": -1.98, "Si": -1.48}, "charges_of_unlike_sites_e": {"V1": 0.55, "V2": 0.53, "V3": 0.58, "V4": 0.49, "V5": 0.53}, "mean_basin_volumes_Å3": {"V": 11.2, "Rh": 19.8, "Si": 17.7}}, "structure": {"cell": {"a": 4.69, "b": 4.692, "c": 9.393}, "sites": [["V", "2m", 0, 0.2486, 0], ["V", "2n", 0, 0.2469, 0.5], ["V", "2s", 0.5, 0, 0.1204], ["V", "2s", 0.5, 0, 0.3697], ["V", "4x", 0.2481, 0.5, 0.2528], ["Rh", "1f", 0.5, 0.5, 0], ["Si", "1h", 0.5, 0.5, 0.5], ["Si", "2q", 0, 0, 0.2519]], "relaxed_in": "r²SCAN", "starting_structure": "a calculated one from the Alexandria database"}, "ground_state": {"method": "r²SCAN", "program": "our DFT code", "energy_above_hull_meV_per_atom": 2, "magnetic_order": "none"}, "run_times": {"this_property": ["Our DFT code, r²SCAN single point with Bader charges (16 atoms, 448 k-points): 25 s on 16 vCPUs (AMD EPYC)."]}}